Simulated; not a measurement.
{"formula": "C8H4F4O", "space_group": "P2_1/c", "property": "relaxed structure and formation energy", "method": {"name": "r²SCAN+rVV10", "program": "dft", "known_error": "On molecular and organic crystals with hydrogen in our tests, none with a Hubbard U, it put 14 formation energies 0.1 eV per atom below their measured enthalpies, and made volumes 5% too small, on average. Its competing phases and elements may have used any of our builds. Put on one zero, their energies agreed within 0.13 meV per atom in nine of ten, but about one magnetic run in fifty ended in another state."}, "notes": ["The hull is built from a list of measured and predicted phases of these elements, in the same method. Most of those were relaxed by a learned potential and then loosely by DFT, which in a few left the potential's cell as it was.", "The formation energy leaves out zero-point energy, which matters with so much hydrogen.", "The cohesive energy is relative to free atoms, and not to free molecules.", "An organic compound can lie far above the hull and still keep, since its bonds change only over high barriers.", "The groups are judged by their atoms' distances, and leave out bonds to metals.", "A label such as C1 counts that element's sites, in the structure's order.", "The formation energy is relative to graphite, H₂ molecules, O₂ molecules and F₂ molecules.", "Our list of phases has no other structure of this formula, so none was compared.", "In a crystal of molecules, the gap in r²SCAN+rVV10 was typically 35 to 45% narrower than by G₀W₀ in our tests."], "values": {"formation_energy_eV_per_atom": -0.631, "energy_above_hull_meV_per_atom": 281, "cohesive_energy_eV_per_atom": 5.18, "band_gap_eV": 3.11, "gap_is_direct": true, "least_direct_gap_eV": 3.11, "density_g_per_cm3": 1.81, "volume_Å3_per_atom": 10.35, "magnetic_order": "none", "covalent_groups_of_non_metals_per_formula_unit": {"C8H4F4O": 1}, "dimensions_of_bonding": 0, "is_polar": false, "nearest_neighbours_Å": {"C–H": 1.08, "C–O": 1.21, "C–F": 1.33, "C–C": 1.38}, "neighbours": {"C1, C2, C6 and C8": "1 H at 1.08 Å and 2 C at 1.38 to 1.40 Å (C–C–C 118 to 121°)", "C3": "1 F at 1.35 Å and 2 C at 1.39 Å", "C4": "3 C (2 at 1.40 and 1 at 1.46 Å)", "C5": "3 F (1 at 1.33, 1 at 1.34 and 1 at 1.35 Å) and 1 C at 1.56 Å", "C7": "1 O at 1.21 Å and 2 C at 1.46 and 1.56 Å", "H1, H2, H3 and H4": "1 C at 1.08 Å", "O": "1 C at 1.21 Å", "F1, F2, F3 and F4": "1 C at 1.33 to 1.35 Å"}, "lowest_mixture_of_other_formulas": [{"formula": "HF", "space_group": "Cmc2_1", "share_of_atoms": 0.471, "formation_energy_eV_per_atom": -1.678, "structure_is_from": "our own calculations"}, {"formula": "C", "share_of_atoms": 0.441}, {"formula": "CO2", "space_group": "Pa-3", "share_of_atoms": 0.088, "formation_energy_eV_per_atom": -1.384, "structure_is_from": "the Materials Project"}], "energy_above_that_mixture_meV_per_atom": 281}, "structure": {"cell": {"a": 10.132, "b": 9.408, "c": 7.533, "beta": 101.54}, "sites": [["C", "4e", 0.0896, 0.2079, 0.3697], ["C", "4e", 0.151, 0.1621, 0.9145], ["C", "4e", 0.162, 0.0859, 0.4283], ["C", "4e", 0.2824, 0.1557, 0.0184], ["C", "4e", 0.2836, 0.6194, 0.5012], ["C", "4e", 0.293, 0.0876, 0.527], ["C", "4e", 0.3516, 0.0223, 0.0766], ["C", "4e", 0.3522, 0.2181, 0.5737], ["H", "4e", -0.0123, 0.2004, 0.2926], ["H", "4e", 0.0948, 0.0665, 0.8697], ["H", "4e", 0.3458, -0.0103, 0.5684], ["H", "4e", 0.453, 0.2233, 0.6547], ["O", "4e", 0.4586, 0.0134, 0.1826], ["F", "4e", 0.1019, 0.5409, 0.8882], ["F", "4e", 0.1699, 0.6413, 0.5648], ["F", "4e", 0.2493, 0.6206, 0.3194], ["F", "4e", 0.3654, 0.7292, 0.5518]], "relaxed_in": "r²SCAN+rVV10", "before_relaxation": {"source": "a measured one from the Crystallography Open Database", "space_group": "P2_1/c", "cell": {"a": 10.456, "b": 9.592, "c": 7.806, "beta": 102.79}, "sites": [["C", "4e", 0.0947, 0.214, 0.3715], ["C", "4e", 0.1522, 0.1579, 0.9166], ["C", "4e", 0.1663, 0.0959, 0.4291], ["C", "4e", 0.2799, 0.1497, 0.02], ["C", "4e", 0.281, 0.6207, 0.5011], ["C", "4e", 0.2926, 0.0993, 0.5293], ["C", "4e", 0.3468, 0.0168, 0.0759], ["C", "4e", 0.3489, 0.2277, 0.5758], ["H", "4e", 0.0125, 0.2068, 0.305], ["H", "4e", 0.1023, 0.0763, 0.876], ["H", "4e", 0.3379, 0.0157, 0.565], ["H", "4e", 0.4367, 0.2339, 0.647], ["O", "4e", 0.4515, 0.0077, 0.179], ["F", "4e", 0.1095, 0.5297, 0.8852], ["F", "4e", 0.1701, 0.643, 0.5557], ["F", "4e", 0.2491, 0.6208, 0.326], ["F", "4e", 0.3593, 0.7286, 0.5519]]}}, "measured": ["Measured at 175 K: a = 10.456 Å, b = 9.592 Å, c = 7.806 Å and β = 102.79° (Chopra et al., Crystal Growth & Design, 2007; COD 4503925). The relaxed volume is 7.8% smaller. In the measured cell, the relaxed fractional coordinates put every atom but H within 0.14 Å of its measured place, and every H within 0.27 Å. A measured place of H is often rough, above all where it was found with X-rays, which hardly see H and put it too near the atom that it is bonded to."], "notes_on_the_results": {"notes": ["DFT reaches this structure both by itself and after a learned potential has taken the relaxation's first steps. No distortion of lower symmetry was looked for, except any that an order of spins or orbitals brings, so the crystal may be unstable against one.", "Its volume ends 8% smaller than in the measured structure from which it began. The calculation leaves out thermal and zero-point expansion.", "The strongest bonds, judged by their lengths, form separate C₈H₄OF₄ groups, and the shortest contact between those is H–O at 2.44 Å. Between atoms other than H it is F–F at 2.82 Å.", "No moments survive from a start with parallel spins.", "The band gap is direct, at Γ."]}, "run_times": {"relaxation_and_ground_state": ["The learned potential PET-MAD, first guess at the structure, which DFT may not use (68 atoms): 30 s on 4 vCPUs (Intel Xeon).", "r²SCAN+rVV10 single point, 2 runs (68 atoms, 12 k-points, spin-polarised): 10 to 19 s each on 16 vCPUs.", "r²SCAN+rVV10 relaxation, 5 runs (68 atoms): from 7 s (18 k-points, 2 steps) to 20 s (12 k-points, 14 steps) on 16 vCPUs, summing to 73 s.", "r²SCAN+rVV10 single point with band energies, 2 runs (68 atoms, 18 k-points): 14 s (bands at 5 k-points) and 48 s (bands at 62 k-points) on 16 vCPUs.", "Together these used 46 vCPU-minutes."]}}